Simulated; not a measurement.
{"formula": "CaLa2Rh9", "space_group": "R-3m", "property": "optical response and colour of a metal", "method": {"name": "r²SCAN", "program": "dft", "known_error": "In our tests on 21 metals, its reflectance near 633 nm missed the measured one by 4 percentage points in the median, but by 19 to 28 in copper, TiN and AuAl₂, and in an earlier test by 38 in VN."}, "notes": ["The spectrum is that of independent particles, without local fields or spin–orbit coupling. The free electrons' damping isn't calculated, but taken as 0.1 eV. The transitions between bands are smeared by 0.1 eV, and their lifetimes, which would smooth peaks and dips, are left out.", "A reflectance is a flat surface's at normal incidence, and the colour is that of its mirror reflection in daylight. They and ε are means over polarisations. The film is free-standing and has that mean ε, and the sunlight is AM1.5G. The sphere is far smaller than the wavelength, and a value for a range is a mean over photon energy.", "r²SCAN misplaces the f levels of La, so the transitions from or to them are unreliable.", "The lowest plasmon is taken as the first energy at which ε₁ rises through zero with an ε₂ under 2, or under 5 if that zero is sharp. The strongest peak of energy loss can lie far higher. Over 8 eV ε₁ often grazes zero, so the plasmon can be many eV wide, and another zero could have counted. Its energy hasn't been tested against measurement."], "values": {"unscreened_plasma_energy_of_free_electrons_eV": 3.56, "least_unscreened_plasma_energy_over_polarisations_eV": 2.76, "polarisation_of_plasmon_and_onset": "across c", "lowest_plasmon_eV": 10.24, "interband_onset_eV": null, "reflectance_percent": {"450 nm": 58, "550 nm": 63, "633 nm": 64, "650 nm": 64}, "permittivity_at_633_nm": {"ε1": -8.5, "ε2": 28}, "interband_ε2": {"0.5 eV": 90, "0.75 eV": 58, "1 eV": 49, "1.25 eV": 41, "1.5 eV": 43, "2 eV": 27, "3 eV": 15, "5 eV": 8.1}, "plasmonic_quality_−ε1/ε2_at_633_nm": 0.3, "colour_CIELAB": {"L*": 83, "a*": 1, "b*": 4, "C*": 4}, "sunlight_absorbed_by_an_opaque_piece_percent": 35, "daylight_through_a_10_nm_film_percent": 18, "width_of_hyperbolic_range_eV": 0.0, "absorption_of_a_small_sphere_in_water_um2_per_um3": {"400 to 700 nm": 13, "700 to 1350 nm": 3.5}, "mean_interband_ε2_from_800_to_2500_nm": 53}, "structure": {"cell": {"a": 5.295, "c": 26.469}, "sites": [["Ca", "3a", 0, 0, 0], ["La", "6c", 0, 0, 0.137], ["Rh", "3b", 0, 0, 0.5], ["Rh", "6c", 0, 0, 0.3321], ["Rh", "18h", 0.1653, 0.8347, 0.4134]], "relaxed_in": "r²SCAN", "starting_structure": "a calculated one from the Alexandria database"}, "ground_state": {"method": "r²SCAN", "program": "dft", "energy_above_hull_meV_per_atom": 28, "magnetic_order": "none"}, "notes_on_the_results": {"notes": ["The free electrons' plasma energy is 3.56 eV (3.9 across c and 2.8 along c). The plasmon is given for light polarised across c, where the crystal conducts best. With the transitions between bands, the lowest plasmon lies at 10.24 eV, where that polarisation's ε₁ rises through zero and ε₂, with the free electrons' part, is 0.81.", "For light polarised across c, the ε₂ of the transitions between bands is already over 1 at 0.3 eV, the lowest energy that is looked at, so no onset is given. A clear window, in which it stays under 1 just above the plasmon, is looked for only where the plasmon lies under 5 eV.", "At 633 nm, depending on the polarisation, it reflects 62% across c and 70% along c, a contrast of 9 points by the unrounded values.", "The absorption of a small sphere of it in water has no strong, clear peak between 0.5 and 5 eV, but rises to 66 μm² per μm³ by 5 eV. The sphere's plasmon needs ε₁ near −3.5 and a small ε₂.", "From 0.82 eV to 1.44 eV, ε₁ is negative for one polarisation and positive for another. But to count as hyperbolic it has to be larger in size than ε₂ in both, and no such range is 0.05 eV wide. Within that stretch it comes nearest at 1.20 eV, where ε is −10 + 38i across c and 13 + 52i along c."]}, "run_times": {"this_property": ["r²SCAN single point with independent-particle optics (12 atoms, 256 k-points, 232 bands, k·p interpolation between the k-points): 2.0 min on 4 vCPUs (AMD EPYC)."]}}